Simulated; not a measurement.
{"material": "amorphous SiO₂/largely crystalline HfO₂ with an oxide layer of 50% Ca and 50% Mg, at 10.9×10¹⁴ cations/cm²", "family": "thinner and thicker dipole layers between amorphous silica and largely crystalline hafnia", "design": {"dopant": "Ca", "codopant": "Mg", "share": 50, "cations": 12}, "added_cations_1e14_per_cm2": {"Ca": 5.44, "Mg": 5.44}, "method": "Learned potentials made this structure. NEP89 quenched the two films, and PET-MAD relaxed them, and then, with every mass set to 25 u, melted the middle of the stack at 5000 K, held it at 3200 K for 4.5 ps, cooled it to 1400 K in 9 ps and then to 100 K, and relaxed it. r²SCAN at 500 eV (PAW, Γ point, dipole correction) then relaxed it for up to 12 steps, towards 0.12 eV/Å. Atoms tagged 0 stayed where the potentials put them, and those tagged 2 moved as one body. The undoped stacks' and crystalline oxides' values were calculated beforehand in the DFT code, with the same PAW files. A threshold shift is the vacuum step of a blank, which is the same stack with a layer of HfO₂, less this stack's. The blank's layer has as many cations as this one. What HSE06 adds to the blank is taken from a blank with eight. No cell was tested for whether bonds still join the silica to the hafnia.", "check_against_measurements": "At this dose the method failed its check. With La, Al and Y, mean shifts from the blank were 0.37 V off, where predicting no shift gives 0.29, though the three came out in the measured order. From the stack with no layer, which wasn't the check's zero, they were 0.20 V off. The measured values were interpolated or scaled from other doses, and the other elements and quantities are unchecked at this one. No measured shift was compared for Ca. Measured with Mg alone, in other stacks: −0.2 V (Ritzenthaler et al., ICICDT 2015) and −0.5 V (Sato et al., VLSI Symposium 2008), both at unknown doses.", "limits": "There is no silicon channel, gate metal or fixed charge, and the layer was put at the interface by hand. The potentials have no explicit long-range electrostatics. PET-MAD's energies favour large dipoles more than r²SCAN's do, so it probably exaggerates differences between layers. The slab's free faces can set its gap. The melt's height is fixed by an assumed volume for each oxide, which the added thickness mostly repeats.", "note": "This is one small glass. Its step scatters from glass to glass by 0.6 to 1.2 V, depending on the layer, so only the mean of many is a prediction. A state's shares are as the DFT code divides it among the atoms, and another division would give other shares.", "zero_of_the_shifts": "The blank only adds HfO₂ to HfO₂, which should shift nothing, yet its vacuum step lies 0.41 ± 0.05 V from that of the stack with no layer, for an unknown cause. So the zero of these shifts is unsure by about that much, and those from the blank were mostly more negative than the measured ones.", "threshold_shift_of_all_cells_V": {"mean": -1.0, "standard_error": 0.08, "cells": 127, "mean_from_the_stack_with_no_layer": -0.579}, "r2SCAN": {"vacuum_step_hafnia_less_silica_eV": 0.279, "slab_gap_eV": 3.627, "highest_filled_state_shares": {"O": 0.95, "Si": 0.0, "Hf": 0.04, "Ca": 0.0, "Mg": 0.0}, "lowest_empty_state_shares": {"O": 0.64, "Si": 0.29, "Hf": 0.01, "Ca": 0.03, "Mg": 0.04}, "threshold_shift_V": -1.291, "largest_force_left_eV_per_angstrom": 0.112, "dopants": {"Ca": {"effective_coordination_number": 5.24, "oxygen_bond_angstrom": 2.361, "share_of_its_oxygens_on_Si": 0.65, "share_of_its_oxygens_on_Hf": 0.48}, "Mg": {"effective_coordination_number": 4.02, "oxygen_bond_angstrom": 1.99, "share_of_its_oxygens_on_Si": 0.71, "share_of_its_oxygens_on_Hf": 0.43}}, "Si_O_Si_bridges": 38, "oxygens_on_one_Si": 20, "O_O_bonds": 0}, "structure_from_the_learned_potentials": {"cell_angstrom": [10.5, 10.5, 29.0], "elements": "O O Si O O O O O O Si Si O Si Si Si O O O Si O O O Si O O O Si Si O O Si O O O Si O Si O O Si O O O O O Si O Si O Si Si O O Si Si Si O O O O O Si O O O O Si Si O O O O Hf O O Hf Hf O O Hf O O O Hf O O O O O O O O O Hf O O O Hf Hf O O Hf O Hf O O Hf O Hf O Hf O O O Hf O Hf Hf O O O O O Hf Hf O Hf Hf Hf Hf O O O O O O Hf O O O O Hf O O O O O Ca O O O O Ca Mg O Mg O Mg Ca O Mg Ca Ca Ca O O Mg Mg", "tags": "011110111000001011111011111000010110111000100010011000110110111011010101211221211111222112112222112221111222212121111222221121121111112211222222111111111111111111111111", "positions_angstrom": [[4.499, 5.243, 7.939], [3.958, 4.5, 10.449], [2.14, 3.119, 14.125], [4.099, 9.736, 14.432], [2.753, 8.192, 11.772], [5.368, 9.921, 7.769], [8.626, 4.783, 10.985], [8.718, 9.766, 10.972], [0.639, 3.799, 14.331], [0.792, 3.009, 8.59], [7.914, 2.068, 6.315], [8.447, 5.785, 8.449], [2.76, 0.124, 5.575], [0.438, 2.083, 5.805], [7.891, 5.865, 9.958], [2.792, 8.955, 5.162], [5.323, 4.397, 12.691], [9.828, 2.326, 11.776], [7.608, 7.602, 13.936], [8.179, 7.319, 10.594], [0.196, 7.794, 11.434], [0.823, 3.657, 5.42], [3.861, 8.379, 10.61], [6.127, 0.761, 9.8], [6.325, 8.682, 13.978], [7.361, 2.775, 10.896], [4.172, 3.705, 11.838], [3.788, 9.513, 7.962], [1.086, 4.467, 7.871], [6.609, 2.054, 5.31], [2.963, 7.455, 5.992], [6.279, 5.617, 9.948], [4.731, 3.863, 5.685], [4.685, 2.201, 11.434], [4.696, 5.57, 9.495], [4.02, 1.155, 5.156], [4.446, 3.09, 15.96], [1.341, 8.179, 13.978], [5.273, 8.558, 11.325], [8.201, 5.135, 6.992], [9.337, 1.757, 5.562], [6.716, 5.608, 6.423], [8.3, 3.24, 13.944], [8.079, 3.522, 7.019], [2.84, 0.066, 7.194], [6.01, 0.874, 8.185], [5.219, 2.072, 14.965], [5.057, 2.26, 5.843], [9.622, 5.495, 6.221], [9.022, 3.148, 10.687], [6.195, 1.691, 11.159], [3.342, 8.028, 7.469], [1.396, 0.926, 5.115], [5.08, 5.308, 6.41], [1.28, 8.565, 12.43], [9.736, 3.11, 14.832], [7.493, 1.018, 7.506], [1.793, 2.59, 9.714], [2.742, 3.632, 12.643], [1.676, 6.366, 6.009], [3.973, 6.953, 9.852], [4.967, 8.535, 15.042], [9.718, 3.106, 9.244], [4.261, 6.503, 5.612], [3.475, 9.554, 9.564], [8.094, 7.385, 15.431], [0.707, 5.04, 6.359], [9.171, 8.312, 11.44], [0.707, 1.94, 7.387], [4.136, 2.598, 17.468], [5.08, 1.998, 7.456], [6.6, 0.634, 12.289], [9.09, 4.731, 22.346], [5.607, 10.246, 20.24], [7.252, 10.256, 18.215], [3.838, 2.144, 23.452], [7.338, 2.145, 23.454], [7.317, 0.637, 15.097], [5.587, 6.093, 23.827], [2.111, 9.085, 18.405], [2.163, 10.273, 20.228], [5.565, 7.476, 19.988], [9.13, 7.485, 20.021], [9.12, 8.992, 18.625], [0.334, 8.868, 22.07], [9.091, 3.289, 23.876], [3.838, 8.867, 22.067], [3.079, 3.721, 15.326], [7.333, 5.032, 18.209], [3.842, 6.145, 21.868], [9.973, 1.532, 15.034], [4.576, 7.001, 14.948], [7.332, 8.866, 22.069], [9.083, 9.98, 22.353], [7.336, 6.147, 21.868], [9.084, 0.845, 23.826], [2.093, 5.073, 20.166], [0.384, 6.357, 19.697], [5.586, 9.983, 22.356], [7.343, 3.617, 22.06], [2.087, 3.286, 23.87], [0.409, 1.323, 19.786], [7.304, 2.433, 17.798], [7.229, 2.48, 15.775], [9.074, 4.954, 20.166], [0.339, 6.147, 21.867], [5.591, 4.733, 22.345], [5.587, 0.848, 23.833], [0.335, 7.39, 23.456], [8.926, 10.255, 20.243], [3.837, 7.391, 23.456], [7.098, 6.292, 13.184], [9.082, 8.535, 23.881], [5.672, 4.95, 20.241], [9.186, 3.76, 18.361], [2.044, 7.581, 19.905], [7.387, 6.386, 19.794], [0.337, 2.144, 23.45], [2.086, 6.091, 23.823], [3.841, 3.615, 22.058], [2.086, 0.844, 23.823], [0.334, 0.896, 21.867], [9.326, 9.542, 16.626], [7.332, 1.101, 19.715], [7.333, 7.391, 23.457], [0.188, 5.078, 18.119], [5.636, 3.842, 18.527], [2.086, 9.978, 22.351], [5.498, 8.969, 18.602], [3.751, 6.412, 19.733], [4.116, 5.138, 18.184], [9.027, 2.298, 19.839], [5.558, 2.262, 19.79], [0.315, 10.3, 18.567], [3.844, 0.896, 21.869], [2.086, 8.534, 23.879], [3.806, 1.113, 19.785], [2.196, 2.287, 19.713], [7.334, 0.897, 21.87], [0.339, 3.616, 22.056], [5.584, 8.538, 23.885], [2.09, 4.73, 22.345], [9.087, 6.093, 23.825], [5.589, 3.291, 23.871], [2.153, 1.542, 14.013], [5.772, 4.076, 16.196], [9.006, 3.701, 16.187], [4.866, 6.651, 12.802], [7.332, 7.759, 18.199], [0.907, 10.135, 12.408], [3.8, 7.828, 18.163], [8.762, 8.361, 13.056], [1.542, 1.593, 11.578], [2.178, 10.09, 14.596], [3.869, 10.333, 18.281], [5.649, 0.408, 14.016], [0.188, 2.342, 17.909], [0.113, 0.567, 16.705], [2.108, 3.849, 18.11], [0.322, 7.784, 18.093], [6.792, 9.598, 10.94], [9.094, 0.528, 13.086], [0.054, 7.867, 15.833], [6.297, 6.354, 16.543], [1.641, 9.71, 16.427], [5.665, 8.86, 16.457], [7.489, 9.562, 16.256], [7.312, 4.444, 12.71]]}, "structure_after_r2SCAN": {"cell_angstrom": [10.5, 10.5, 29.0], "elements": "O O Si O O O O O O Si Si O Si Si Si O O O Si O O O Si O O O Si Si O O Si O O O Si O Si O O Si O O O O O Si O Si O Si Si O O Si Si Si O O O O O Si O O O O Si Si O O O O Hf O O Hf Hf O O Hf O O O Hf O O O O O O O O O Hf O O O Hf Hf O O Hf O Hf O O Hf O Hf O Hf O O O Hf O Hf Hf O O O O O Hf Hf O Hf Hf Hf Hf O O O O O O Hf O O O O Hf O O O O O Ca O O O O Ca Mg O Mg O Mg Ca O Mg Ca Ca Ca O O Mg Mg", "tags": "011110111000001011111011111000010110111000100010011000110110111011010101211221211111222112112222112221111222212121111222221121121111112211222222111111111111111111111111", "positions_angstrom": [[4.499, 5.243, 7.939], [4.135, 4.486, 10.436], [2.405, 3.319, 14.195], [4.383, 9.965, 14.506], [2.918, 8.378, 11.866], [5.368, 9.921, 7.769], [8.632, 4.849, 10.987], [8.846, 9.88, 10.863], [0.9, 3.993, 14.365], [0.792, 3.009, 8.59], [7.914, 2.068, 6.315], [8.447, 5.785, 8.449], [2.76, 0.124, 5.575], [0.438, 2.083, 5.805], [7.945, 5.968, 9.964], [2.792, 8.955, 5.162], [5.565, 4.592, 12.67], [9.878, 2.491, 11.796], [7.865, 7.818, 13.975], [8.381, 7.39, 10.586], [0.383, 7.986, 11.464], [0.823, 3.657, 5.42], [3.945, 8.423, 10.62], [6.096, 0.791, 9.805], [6.576, 8.883, 14.011], [7.441, 2.784, 10.711], [4.397, 3.84, 11.892], [3.788, 9.513, 7.962], [1.086, 4.467, 7.871], [6.609, 2.054, 5.31], [2.963, 7.455, 5.992], [6.322, 5.834, 9.916], [4.731, 3.863, 5.685], [4.847, 2.294, 11.579], [4.741, 5.638, 9.492], [4.02, 1.155, 5.156], [4.734, 3.374, 16.011], [1.495, 8.5, 14.028], [5.409, 8.574, 11.247], [8.201, 5.135, 6.992], [9.337, 1.757, 5.562], [6.716, 5.608, 6.423], [8.551, 3.462, 14.03], [8.079, 3.522, 7.019], [2.84, 0.066, 7.194], [6.01, 0.874, 8.185], [5.484, 2.347, 15.01], [5.057, 2.26, 5.843], [9.622, 5.495, 6.221], [9.054, 3.224, 10.661], [6.303, 1.742, 11.141], [3.342, 8.028, 7.469], [1.396, 0.926, 5.115], [5.08, 5.308, 6.41], [1.431, 8.814, 12.461], [10.005, 3.308, 14.895], [7.493, 1.018, 7.506], [1.824, 2.612, 9.69], [2.979, 3.833, 12.71], [1.676, 6.366, 6.009], [3.932, 6.967, 9.895], [5.264, 8.776, 15.124], [9.742, 3.156, 9.221], [4.261, 6.503, 5.612], [3.508, 9.564, 9.559], [8.412, 7.608, 15.447], [0.707, 5.04, 6.359], [9.346, 8.464, 11.393], [0.707, 1.94, 7.387], [4.446, 2.888, 17.517], [5.08, 1.998, 7.456], [6.786, 0.732, 12.287], [9.412, 5.006, 22.445], [5.931, 10.513, 20.332], [7.57, 10.528, 18.305], [4.16, 2.419, 23.55], [7.66, 2.42, 23.552], [7.58, 0.905, 15.128], [5.909, 6.368, 23.925], [2.436, 9.348, 18.518], [2.48, 10.533, 20.319], [5.897, 7.747, 20.085], [9.445, 7.759, 20.13], [9.44, 9.249, 18.734], [0.656, 9.142, 22.169], [9.413, 3.563, 23.974], [4.16, 9.141, 22.166], [3.344, 3.965, 15.374], [7.65, 5.285, 18.284], [4.164, 6.42, 21.967], [10.246, 1.73, 15.071], [4.85, 7.243, 15.056], [7.654, 9.14, 22.167], [9.405, 10.254, 22.452], [7.658, 6.421, 21.967], [9.406, 1.12, 23.925], [2.412, 5.343, 20.25], [0.702, 6.617, 19.801], [5.908, 10.258, 22.455], [7.665, 3.891, 22.159], [2.409, 3.561, 23.968], [0.715, 1.578, 19.881], [7.59, 2.691, 17.862], [7.492, 2.756, 15.863], [9.395, 5.222, 20.247], [0.66, 6.422, 21.965], [5.913, 5.008, 22.444], [5.909, 1.123, 23.931], [0.657, 7.665, 23.555], [9.254, 10.534, 20.329], [4.159, 7.666, 23.555], [7.331, 6.502, 13.242], [9.404, 8.809, 23.979], [6.001, 5.214, 20.323], [9.501, 4.026, 18.445], [2.369, 7.849, 19.997], [7.712, 6.645, 19.89], [0.658, 2.418, 23.549], [2.408, 6.366, 23.921], [4.162, 3.89, 22.157], [2.408, 1.119, 23.922], [0.656, 1.171, 21.966], [9.628, 9.788, 16.709], [7.642, 1.37, 19.821], [7.655, 7.665, 23.556], [0.499, 5.339, 18.209], [5.95, 4.11, 18.622], [2.408, 10.253, 22.45], [5.818, 9.233, 18.704], [4.079, 6.677, 19.83], [4.444, 5.41, 18.274], [9.331, 2.573, 19.917], [5.861, 2.527, 19.868], [0.635, 10.564, 18.652], [4.166, 1.171, 21.968], [2.408, 8.808, 23.978], [4.121, 1.369, 19.898], [2.509, 2.535, 19.791], [7.656, 1.171, 21.968], [0.66, 3.891, 22.155], [5.905, 8.812, 23.984], [2.412, 5.005, 22.444], [9.409, 6.368, 23.923], [5.911, 3.565, 23.97], [2.421, 1.741, 14.088], [6.07, 4.358, 16.216], [9.312, 3.92, 16.255], [5.093, 6.851, 12.908], [7.659, 8.013, 18.289], [1.037, 10.369, 12.35], [4.134, 8.089, 18.261], [8.932, 8.589, 13.006], [1.628, 1.854, 11.661], [2.468, 10.306, 14.702], [4.194, 10.599, 18.376], [5.893, 0.678, 14.086], [0.494, 2.598, 17.99], [0.428, 0.811, 16.788], [2.417, 4.107, 18.215], [0.633, 8.044, 18.209], [6.926, 9.657, 11.003], [9.238, 0.699, 13.164], [0.361, 8.109, 15.96], [6.629, 6.641, 16.656], [1.948, 9.926, 16.522], [5.996, 9.116, 16.52], [7.79, 9.905, 16.371], [7.542, 4.665, 12.844]]}, "run_times": ["melt and quench of 2 cells with the learned potential PET-MAD, 64 runs (168 atoms): 3,122 to 6,261 s each on 4 vCPUs (AMD EPYC, Intel Xeon).", "r²SCAN relaxation, 127 runs (168 atoms): 114 to 1,164 s each on 16 vCPUs (AMD EPYC, Intel Xeon).", "HSE06 single point, 4 runs (168 atoms): 612 to 856 s each on 16 vCPUs (AMD EPYC, Intel Xeon)."]}